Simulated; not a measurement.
{"formula": "Ca2Cu3GaAl4", "space_group": "P-4m2", "property": "relaxed structure and formation energy", "method": {"name": "r²SCAN", "program": "dft", "known_error": "On alloys and other crystals with few anions or none in our tests, it missed measured formation enthalpies by 0.05 eV per atom and volumes by 1.5% on average. Its competing phases and elements may have used any of our builds. Put on one zero, their energies agreed within 0.13 meV per atom in nine of ten, but about one magnetic run in fifty ended in another state."}, "notes": ["A learned potential took the relaxation's first steps, and DFT finished it. No distortion of lower symmetry was looked for, except any that an order of spins or orbitals brings, so the crystal may be unstable against one.", "The hull is built from a list of measured and predicted phases of these elements, in the same method. Most of those were relaxed by a learned potential and then loosely by DFT, which in a few left the potential's cell as it was.", "In our tests the cohesive energies of 22 transition metals missed by 0.4 eV per atom on average, and a compound carries its elements' errors in proportion.", "The states at the Fermi level are averaged over about 0.1 eV.", "A label such as Cu1 counts that element's sites, in the structure's order.", "The formation energy is relative to fcc Ca, fcc Cu, α-Ga and fcc Al.", "Our list of phases has no other structure of this formula, so none was compared."], "structure": {"cell": {"a": 4.162, "c": 10.499}, "sites": [["Ca", "2g", 0, 0.5, 0.2525], ["Cu", "1a", 0, 0, 0], ["Cu", "2g", 0, 0.5, 0.6293], ["Ga", "1b", 0.5, 0.5, 0], ["Al", "1c", 0.5, 0.5, 0.5], ["Al", "1d", 0, 0, 0.5], ["Al", "2g", 0, 0.5, 0.8604]], "relaxed_in": "r²SCAN", "before_relaxation": {"source": "a calculated one from the Alexandria database", "space_group": "P-4m2", "cell": {"a": 4.16, "c": 10.726}, "sites": [["Ca", "2g", 0, 0.5, 0.2528], ["Cu", "1a", 0, 0, 0], ["Cu", "2g", 0, 0.5, 0.6321], ["Ga", "1b", 0.5, 0.5, 0], ["Al", "1c", 0.5, 0.5, 0.5], ["Al", "1d", 0, 0, 0.5], ["Al", "2g", 0, 0.5, 0.8598]]}}, "values": {"formation_energy_eV_per_atom": -0.314, "energy_above_hull_meV_per_atom": 79, "cohesive_energy_eV_per_atom": 3.62, "band_gap_eV": 0.0, "states_at_fermi_level_per_eV_per_atom": 0.39, "unenhanced_sommerfeld_coefficient_mJ_per_K2_per_mol_of_atoms": 0.92, "density_g_per_cm3": 4.09, "volume_Å3_per_atom": 18.19, "magnetic_order": "none", "dimensions_of_bonding": 3, "is_polar": false, "nearest_neighbours_Å": {"Cu–Al": 2.43, "Ga–Al": 2.55, "Ca–Al": 3.17}, "neighbours": {"Ca": "8 Al (4 at 3.17 and 4 at 3.33 Å), 6 Cu (4 at 3.19 and 2 at 3.37 Å) and 2 Ga at 3.37 Å", "Cu1": "4 Al at 2.55 Å, 4 Ga at 2.94 Å and 4 Ca at 3.37 Å [distorted cuboctahedron]", "Cu2": "5 Al (1 at 2.43 and 4 at 2.48 Å) and 4 Ca at 3.19 Å", "Ga": "4 Al at 2.55 Å, 4 Cu at 2.94 Å and 4 Ca at 3.37 Å [distorted cuboctahedron]", "Al1 and Al2": "4 Cu at 2.48 Å, 4 Al at 2.94 Å and 4 Ca at 3.33 Å [distorted cuboctahedron]", "Al3": "3 Cu (1 at 2.43 and 2 at 2.55 Å), 2 Ga at 2.55 Å and 4 Ca at 3.17 Å"}, "lowest_mixture_of_other_formulas": [{"formula": "CaCu6Al5", "space_group": "Fddd", "share_of_atoms": 0.4, "formation_energy_eV_per_atom": -0.342, "structure_is_by_analogy": true}, {"formula": "Ca3Ga3Al2", "space_group": "Cmcm", "share_of_atoms": 0.267, "formation_energy_eV_per_atom": -0.508, "structure_is_from": "Alexandria"}, {"formula": "CaCu2Al3", "space_group": "P6/mmm", "share_of_atoms": 0.2, "formation_energy_eV_per_atom": -0.358, "structure_is_from": "Alexandria"}, {"formula": "CaCuAl2", "space_group": "Cmcm", "share_of_atoms": 0.133, "formation_energy_eV_per_atom": -0.362, "structure_is_by_analogy": true}], "energy_above_that_mixture_meV_per_atom": 79}, "notes_on_the_results": {"notes": ["No lower state came from starting with parallel spins."]}, "run_times": {"relaxation_and_ground_state": ["The learned potential PET-MAD, first guess at the structure, which DFT may not use (10 atoms): 11 s on 4 vCPUs (AMD EPYC).", "r²SCAN single point, 5 runs (10 atoms): from 10 s (196 k-points, light settings) to 19 s (196 k-points, spin-polarised, light settings) on 4 vCPUs, summing to 81 s.", "r²SCAN relaxation (10 atoms, 200 k-points, 6 steps): 29 s on 4 vCPUs (Intel Xeon).", "r²SCAN relaxation (10 atoms, 486 k-points, 5 steps): 15 s on 16 vCPUs (AMD EPYC).", "r²SCAN single point with band energies (10 atoms, 256 k-points, bands at 126 k-points): 11 s on 16 vCPUs (AMD EPYC).", "Together these used 15 vCPU-minutes."]}}